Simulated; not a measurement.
{"step": "AlFI2* → AlI2* + F*", "face": "NiAl(110)", "about": "Part of a network of reactions for the thermal atomic layer deposition of NiAl on itself. The slab was cut from the crystal at rev-vdW-DF2's lattice (a = 2.881 Å), and is 6.2 Å thick, with its lowest 50% of atoms held and Al and Ni outermost. In rev-vdW-DF2 it had the lowest surface energy of 8 endings of 5 low-index faces that aren't polar, each in its smallest cell, at chemical potentials midway between those of the film's equilibria with its two neighbouring solids. In rev-vdW-DF2's tests of this slab with Cl, CO and an adatom, a finer k-mesh than the energies' moved an energy of adsorption by up to 0.02 eV (1.2%), a wider cell (where the site was the same) by 0.01 eV (1.1%), and more held layers by 0.04 eV (2.9%), where the percentages are of those energies' mean size.", "method": "Plane-wave PAW DFT in our DFT code. rev-vdW-DF2 made the structures and vibrations, from starts that learned potentials proposed, and r²SCAN+rVV10, optB88-vdW and RPBE are single points on those structures. optB88-vdW is close kin to rev-vdW-DF2, so their agreement shows little, and RPBE has no dispersion, so it binds large fragments too weakly. A star marks what is adsorbed. Each fragment is alone in its cell on a clean face, where a film that grows is crowded and rough. Energies are electronic, with no zero-point energy unless they say so. The slab is Al32Ni32, with its lowest 32 atoms held, in a cell of 0.94 nm² by 22.5 Å, with a dipole correction. Its k-mesh is 2×2 shifted for structures and 3×3 for energies, which are extrapolated from a Gaussian smearing of 0.2 eV. Each energy had a search for lower electronic states. rev-vdW-DF2's also tested for a magnet, and the other methods have spin only where it found one. Wavenumbers are with the slab held still, so by the reduced mass the stretch of a bond to one of its atoms is too low, by up to about half where that atom is much the lighter. Reactants and products are each at their lowest found, and apart, from runs that aren't among those timed here. Free molecules and solids were relaxed in rev-vdW-DF2 too, in cells and meshes of their own, and each method has one cutoff for them and the slab. Atoms count as bonded within 1.22 times the sum of their covalent radii plus 0.1 Å, and hollows of different stacking aren't told apart.", "search": "The learned potential PET-MAD began 36 scans and 80 guesses with the bonds half made, and refined the lowest, which it also tried at 24 other places. Another learned potential climbed from 32 copies of the lowest tops. DFT tried 3 of the lowest paths, and a lower one may exist. Moves between sites and conformers are taken to be faster than the step. One calculator jumped between all these structures, which is the likely cause of any warning on its trajectory's energy.", "known_errors": ["Against 15 barriers of small molecules on Ru, Rh, Ir and NiAl, derived from measurements (three are those of functionals that match molecular beams, one of them RPBE), the mean absolute error was 0.41 eV (46% of the mean size) in rev-vdW-DF2, 0.50 (55%) in r²SCAN+rVV10, 0.35 (39%) in optB88-vdW and 0.16 (18%) in RPBE. On average rev-vdW-DF2 put the 7 from the gas 0.56 eV (77%) too low, the 5 splittings on the surface 0.29 eV (31%) too low and the 3 recombinations 0.28 eV (22%) too high. In rev-vdW-DF2, 29 differences between them of over 0.2 eV (0.87 on average) were 58% off, and 86% had the right sign. So rev-vdW-DF2 missed our pass mark (0.2 eV and 25%, with differences under 50% off and 85% right in sign). RPBE met it. Trends between faces are barely tested. No measured case had a halogen, a precursor or a large ligand, or was on Mo or a silicide.", "In all 26 whole reactions that were checked against tabulated enthalpies (of metal halides, carbonyls and RuO₄), all four methods put the way from the gaseous precursor to the film too far uphill, by a mean 1.6 to 1.9 eV a molecule (47% to 57% of the mean size). Their spread doesn't show this error, and how it's shared among the steps is unknown.", "A random 162 steps were searched again on PET-MAD alone, about three times as hard and from another seed. In rev-vdW-DF2 its top was over 0.1 eV lower (about 14% of a typical barrier) in 24, and that much higher in 11. Only 10 of the lower ones were converged saddles that lead to the products, and those were at most 0.5 eV lower.", "As a test of the program alone, VASP made r²SCAN+rVV10 single points on the same structures for 1099 steps of smaller fragments without spin. Its barriers differed from our DFT code's by a mean 0.004 eV (0.6% of their mean size), and by at most 0.03."], "outcome": "The top is a saddle that was converged on DFT's forces, with a negative curvature along its mode. DFT relaxations from its two sides gave the structures before and after it. Those could stop at 0.05 eV/Å, so either may be a shelf and no true minimum.", "top_above_the_reactants_eV": {"rev-vdW-DF2": 0.84, "r²SCAN+rVV10": 1.08, "optB88-vdW": 0.74, "RPBE": 0.66, "range": "0.42 eV, 51% of their mean size (0.34 eV without RPBE)"}, "top_above_the_free_molecule_eV": {"rev-vdW-DF2": -1.34, "r²SCAN+rVV10": -1.45, "optB88-vdW": -1.39, "RPBE": -0.39, "range": "1.06 eV, 93% of their mean size (0.11 eV without RPBE)", "signs": "agree"}, "reaction_energy_eV": {"rev-vdW-DF2": 0.8, "r²SCAN+rVV10": 1.02, "optB88-vdW": 0.7, "RPBE": 0.57, "range": "0.45 eV, 58% of their mean size (0.32 eV without RPBE)", "signs": "agree"}, "rates": {"about": "By transition-state theory, at kT/h over the highest in free energy of the top and the two sides, with no tunnelling, diffusion or count of equivalent paths. Where two fragments meet, a constant is per site, and is to be multiplied by both coverages. The adsorbate's atoms vibrate harmonically on a rigid slab, with imaginary modes and those under 50 cm⁻¹ raised to that, which understates the entropy of what is loosely bound.", "°C": [200, 300, 400], "forward": {"rev-vdW-DF2_zero_point_change_to_the_top_eV": -0.02, "rev-vdW-DF2_prefactor_over_the_top_at_300_°C_per_s": "1.1e+13", "log10_rate_constant_per_s": {"rev-vdW-DF2": [4.3, 5.9, 7.0], "r²SCAN+rVV10": [1.7, 3.7, 5.1], "optB88-vdW": [5.4, 6.7, 7.7], "RPBE": [6.2, 7.4, 8.3], "range": [4.5, 3.7, 3.2], "range_without_RPBE": [3.7, 3.0, 2.6]}}, "backward": {"rev-vdW-DF2_zero_point_change_to_the_top_eV": -0.01, "rev-vdW-DF2_prefactor_over_the_top_at_300_°C_per_s": "1.9e+12", "log10_rate_constant_per_s": {"rev-vdW-DF2": [11.9, 12.0, 12.0], "r²SCAN+rVV10": [11.7, 11.8, 11.9], "optB88-vdW": [12.0, 12.0, 12.1], "RPBE": [11.3, 11.5, 11.6], "range": [0.7, 0.5, 0.5], "range_without_RPBE": [0.3, 0.2, 0.2]}}, "from_the_gas": {"about": "Of an ideal gas that is trapped at every collision, and then either leaves or takes this step, on 15 sites a nm².", "collisions_per_site_and_s_at_10_Pa": [4700.0, 4200.0, 3900.0], "log10_chance_per_collision": {"rev-vdW-DF2": [0.0, 0.0, 0.0], "r²SCAN+rVV10": [0.0, 0.0, 0.0], "optB88-vdW": [0.0, 0.0, 0.0], "RPBE": [-1.0, -1.5, -1.8], "range": [1.0, 1.5, 1.8], "range_without_RPBE": [0.0, 0.0, 0.0]}}}, "in_rev-vdW-DF2": {"apart": {"AlFI2*": "Al to 2 Al and 2 Ni; F to 1 Al; I to 2 Al and 2 Ni", "AlI2*": "Al to 2 Al and 2 Ni", "F*": "F to 1 Al"}, "along_the_path": {"before": {"eV_against_the_top_on_the_structures_mesh": -0.63, "parting_Al1–F2_Å": 1.81, "bonded": "Al to 1 Al and 1 Ni; F to 1 Al; I to 1 Al"}, "top": {"eV_against_the_top_on_the_structures_mesh": 0.0, "parting_Al1–F2_Å": 2.84, "bonded": "Al to 2 Al and 2 Ni; F to 1 Al; I to 1 Al"}, "after": {"eV_against_the_top_on_the_structures_mesh": -0.05, "parting_Al1–F2_Å": 3.7, "bonded": "Al to 2 Al and 2 Ni; F to 1 Al; I to 1 Al"}}, "at_the_top": {"bonds_to_the_slab_Å": {"Al1–Ni(s)": [2.32, 2.72], "Al1–Al(s)": [2.85, 2.94], "F2–Al(s)": [1.72], "I4–Al(s)": [3.14]}, "own_bonds_Å": {"Al1–I3": 2.54, "Al1–I4": 2.59}, "bader_charge_e": -0.45, "bader_charges_e": {"Al1": 1.73, "F2": -0.9, "I3": -0.66, "I4": -0.62}, "work_function_eV": {"clean": 4.89, "with_it": 5.26}, "d_band_centre_of_the_bonded_atoms_when_clean_eV": -1.53, "largest_move_of_a_slab_atom_Å": 0.33, "wavenumbers_cm-1": "82i 17 19 28 49 54 95 108 117 320 361 510", "structure_Å": "Al1 0.00 0.00 1.90; F2 2.69 0.90 2.02; I3 -1.50 1.29 3.49; I4 1.14 -2.01 3.07; Al(s) -2.04 0.91 0.00; Al(s) 1.42 -1.55 -0.02; Ni(s) -1.10 -1.41 -0.15; Ni(s) 0.46 0.81 -0.22; Al(s) 2.99 0.88 0.32"}}, "notes": ["No barrier was sought between the gas and its adsorbed state."], "doubts": ["Some of these results are doubtful; see the notes after them."], "notes_on_the_results": {"doubts": ["AlFI2* is 0.17 eV higher in rev-vdW-DF2 in the lowest pose found with no bond past the usual limit."]}, "run_times": ["a search for a fragment's poses with the learned potential PET-MAD (68 atoms): 553 s on 16 vCPUs (AMD EPYC).", "a search for a step's saddles with the learned potential PET-MAD (68 atoms): 3,193 s on 16 vCPUs (AMD EPYC).", "rev-vdW-DF2 search for a saddle and its ends in our DFT code, with the learned potential PET-MAD choosing the steps, 2 runs (68 atoms): 379 to 782 s each on 16 vCPUs (AMD EPYC).", "rev-vdW-DF2 relaxation of a slab in our DFT code (64 atoms): 23 s on 16 vCPUs (AMD EPYC).", "rev-vdW-DF2 single point on a slab in our DFT code, with a search for lower electronic states, 3 runs (64 to 68 atoms): 11 to 310 s each on 16 vCPUs (AMD EPYC).", "r²SCAN+rVV10 single point on a slab in our DFT code, with a search for lower electronic states, 2 runs (64 to 68 atoms): 71 to 141 s each on 16 vCPUs (AMD EPYC).", "optB88-vdW single point on a slab in our DFT code, with a search for lower electronic states, 2 runs (64 to 68 atoms): 18 to 40 s each on 16 vCPUs (AMD EPYC).", "RPBE single point on a slab in our DFT code, with a search for lower electronic states, 2 runs (64 to 68 atoms): 17 to 28 s each on 16 vCPUs (AMD EPYC).", "searches for saddles and their ends with a learned potential, and not DFT (68 atoms): 12 s on one shared H100.", "rev-vdW-DF2 force constants of an adsorbate by finite differences in our DFT code (68 atoms): 247 s on 16 vCPUs (AMD EPYC)."]}